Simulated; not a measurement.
{"step": "CoCl2* + H* → CoCl* + HCl*", "face": "CoSi(100)", "about": "Part of a network of reactions for the thermal atomic layer deposition of CoSi on itself. The slab was cut from the crystal at rev-vdW-DF2's lattice (a = 4.419 Å), and is 7.5 Å thick, with its lowest 50% of atoms held and Co and Si outermost. In rev-vdW-DF2 it had the lowest surface energy, by only 1 to 3%, of 29 endings of 6 low-index faces that aren't polar, each in its smallest cell, at chemical potentials midway between those of the film's equilibria with its two neighbouring solids. In rev-vdW-DF2's tests of this slab with Cl, CO and an adatom, a finer k-mesh than the energies' moved an energy of adsorption by up to 0.008 eV (0.5%), a wider cell (where the site was the same) by 0.005 eV (0.3%), and more held layers by 0.01 eV (0.7%), where the percentages are of those energies' mean size. The clean slab has no moment in rev-vdW-DF2, but r²SCAN+rVV10 has a magnetic state that is 20 meV an atom lower, which isn't used.", "method": "Plane-wave PAW DFT in our DFT code. rev-vdW-DF2 made the structures and vibrations, from starts that learned potentials proposed, and r²SCAN+rVV10, optB88-vdW and RPBE are single points on those structures. optB88-vdW is close kin to rev-vdW-DF2, so their agreement shows little, and RPBE has no dispersion, so it binds large fragments too weakly. A star marks what is adsorbed. Each fragment is alone in its cell on a clean face, where a film that grows is crowded and rough. Energies are electronic, with no zero-point energy unless they say so. The slab is Co48Si48, with its lowest 48 atoms held, in a cell of 1.17 nm² by 25 Å, with a dipole correction. Its k-mesh is 2×2 shifted for structures and 3×3 for energies, which are extrapolated from a Gaussian smearing of 0.2 eV. Each energy had a search for lower electronic states. rev-vdW-DF2's also tested for a magnet, and the other methods have spin only where it found one. Wavenumbers are with the slab held still, so by the reduced mass the stretch of a bond to one of its atoms is too low, by up to about half where that atom is much the lighter. Reactants and products are each at their lowest found, and apart, from runs that aren't among those timed here. For a metal complex that any cycle doses, a whole silane, H2, O2, O3 and N2O, that is only among the forms in which it lands from the gas. Atoms count as bonded within 1.22 times the sum of their covalent radii plus 0.1 Å, and hollows of different stacking aren't told apart.", "search": "The learned potential PET-MAD began 18 scans and 40 guesses with the bonds half made, and refined the lowest, which it also tried at 24 other places. Another learned potential climbed from 32 copies of the lowest tops. DFT tried 1 of the lowest paths, and a lower one may exist. Moves between sites and conformers are taken to be faster than the step. One calculator jumped between all these structures, which is the likely cause of any warning on its trajectory's energy.", "known_errors": ["Against 15 barriers of small molecules on Ru, Rh, Ir and NiAl, derived from measurements (three are those of functionals that match molecular beams, one of them RPBE), the mean absolute error was 0.41 eV (46% of the mean size) in rev-vdW-DF2, 0.50 (55%) in r²SCAN+rVV10, 0.35 (39%) in optB88-vdW and 0.16 (18%) in RPBE. On average rev-vdW-DF2 put the 7 from the gas 0.56 eV (77%) too low, the 5 splittings on the surface 0.29 eV (31%) too low and the 3 recombinations 0.28 eV (22%) too high. In rev-vdW-DF2, 29 differences between them of over 0.2 eV (0.87 on average) were 58% off, and 86% had the right sign. So rev-vdW-DF2 missed our pass mark (0.2 eV and 25%, with differences under 50% off and 85% right in sign). RPBE met it. Trends between faces are barely tested. No measured case had a halogen, a precursor or a large ligand, or was on Mo or a silicide.", "In all 26 whole reactions that were checked against tabulated enthalpies (of metal halides, carbonyls and RuO₄), all four methods put the way from the gaseous precursor to the film too far uphill, by a mean 1.6 to 1.9 eV a molecule (47% to 57% of the mean size). Their spread doesn't show this error, and how it's shared among the steps is unknown.", "A random 162 steps were searched again on PET-MAD alone, about three times as hard and from another seed. In rev-vdW-DF2 its top was over 0.1 eV lower (about 14% of a typical barrier) in 24, and that much higher in 11. Only 10 of the lower ones were converged saddles that lead to the products, and those were at most 0.5 eV lower.", "As a test of the program alone, VASP made r²SCAN+rVV10 single points on the same structures for 1099 steps of smaller fragments without spin. Its barriers differed from our DFT code's by a mean 0.004 eV (0.6% of their mean size), and by at most 0.03."], "outcome": "The top is a saddle that was converged on DFT's forces, with a negative curvature along its mode. DFT relaxations from its two sides gave the structures before and after it. Those could stop at 0.05 eV/Å, so either may be a shelf and no true minimum.", "top_above_the_reactants_eV": {"rev-vdW-DF2": 1.62, "r²SCAN+rVV10": 1.75, "optB88-vdW": 1.62, "RPBE": 1.41, "range": "0.34 eV, 21% of their mean size (0.13 eV without RPBE)"}, "reaction_energy_eV": {"rev-vdW-DF2": 1.4, "r²SCAN+rVV10": 1.58, "optB88-vdW": 1.39, "RPBE": 1.17, "range": "0.41 eV, 30% of their mean size (0.19 eV without RPBE)", "signs": "agree"}, "rates": {"about": "By transition-state theory, at kT/h over the highest in free energy of the top and the two sides, with no tunnelling, diffusion or count of equivalent paths. Where two fragments meet, a constant is per site, and is to be multiplied by both coverages. The adsorbate's atoms vibrate harmonically on a rigid slab, with imaginary modes and those under 50 cm⁻¹ raised to that, which understates the entropy of what is loosely bound.", "°C": [200, 300, 400], "forward": {"rev-vdW-DF2_zero_point_change_to_the_top_eV": 0.0, "rev-vdW-DF2_prefactor_over_the_top_at_300_°C_per_s": "5.6e+13", "log10_rate_constant_per_s": {"rev-vdW-DF2": [-3.6, -0.5, 1.7], "r²SCAN+rVV10": [-5.0, -1.6, 0.7], "optB88-vdW": [-3.6, -0.5, 1.7], "RPBE": [-1.4, 1.3, 3.2], "range": [3.6, 2.9, 2.5], "range_without_RPBE": [1.4, 1.1, 1.0]}}, "backward": {"rev-vdW-DF2_zero_point_change_to_the_top_eV": -0.01, "rev-vdW-DF2_prefactor_over_the_top_at_300_°C_per_s": "2.2e+12", "log10_rate_constant_per_s": {"rev-vdW-DF2": [10.1, 10.5, 10.8], "r²SCAN+rVV10": [10.7, 11.0, 11.2], "optB88-vdW": [9.9, 10.4, 10.7], "RPBE": [9.9, 10.3, 10.6], "range": [0.8, 0.7, 0.6], "range_without_RPBE": [0.8, 0.6, 0.5]}}}, "in_rev-vdW-DF2": {"apart": {"CoCl2*": "Co to 3 Co and 2 Si; Cl to 1 Co (×2)", "H*": "H to 1 Co and 1 Si", "CoCl*": "Co to 3 Co and 2 Si; Cl to 1 Co", "HCl*": "Cl to 1 Co"}, "along_the_path": {"before": {"eV_against_the_top_on_the_structures_mesh": -1.18, "parting_Co1–Cl2_Å": 2.19, "forming_Cl2–H4_Å": 2.74, "bonded": "Co to 3 Co and 2 Si; Cl to 1 Co (×2); H to 2 Co"}, "top": {"eV_against_the_top_on_the_structures_mesh": 0.0, "parting_Co1–Cl2_Å": 2.88, "forming_Cl2–H4_Å": 1.3, "bonded": "Co to 3 Co and 2 Si; Cl to 1 Co (×2)"}, "after": {"eV_against_the_top_on_the_structures_mesh": 0.0, "parting_Co1–Cl2_Å": 3.1, "forming_Cl2–H4_Å": 1.3, "bonded": "Co to 3 Co and 2 Si; Cl to 1 Co (×2)"}}, "at_the_top": {"bonds_to_the_slab_Å": {"Co1–Si(s)": [2.19, 2.24], "Co1–Co(s)": [2.51, 2.6, 2.69], "Cl2–Co(s)": [2.47], "Cl3–Co(s)": [2.3]}, "own_bonds_Å": {"Co1–Cl3": 2.2, "Cl2–H4": 1.3}, "bader_charge_e": -0.48, "bader_charges_e": {"Co1": 0.02, "Cl2": -0.26, "Cl3": -0.54, "H4": 0.3}, "work_function_eV": {"clean": 4.79, "with_it": 4.58}, "d_band_centre_of_the_bonded_atoms_when_clean_eV": -1.15, "moment_of_the_cell_μB": 1.27, "largest_move_of_a_slab_atom_Å": 0.17, "wavenumbers_cm-1": "24i 56 71 96 105 149 198 207 227 323 382 2686", "structure_Å": "Co1 0.00 0.00 1.15; Cl2 1.10 2.30 2.48; Cl3 -1.68 -0.83 2.31; H4 2.33 1.88 2.62; Co(s) 0.29 -1.61 -0.87; Si(s) -0.81 0.63 -0.78; Si(s) 1.94 -0.09 0.03; Co(s) 0.81 2.10 0.04; Co(s) -2.24 -1.05 0.09"}}, "doubts": ["Some of these results are doubtful; see the notes after them."], "notes_on_the_results": {"doubts": ["CoCl* has a moment, but r²SCAN+rVV10 would make the whole slab a magnet. So that method ran without spin, and its energy includes rev-vdW-DF2's change with spin, of -0.07 eV.", "The top has a moment, but r²SCAN+rVV10 would make the whole slab a magnet. So that method ran without spin, and its energy includes rev-vdW-DF2's change with spin, of -0.03 eV."]}, "run_times": ["a search for a fragment's poses with the learned potential PET-MAD (99 atoms): 795 s on 16 vCPUs (AMD EPYC).", "a search for a step's saddles with the learned potential PET-MAD (100 atoms): 2,752 s on 16 vCPUs (AMD EPYC).", "rev-vdW-DF2 search for a saddle and its ends in our DFT code, with the learned potential PET-MAD choosing the steps (100 atoms): 4,547 s on 16 vCPUs (AMD EPYC).", "rev-vdW-DF2 relaxation of a slab in our DFT code (96 atoms): 26 s on 16 vCPUs (AMD EPYC).", "rev-vdW-DF2 single point on a slab in our DFT code, with a search for lower electronic states, 4 runs (96 to 100 atoms): 18 to 634 s each on 16 vCPUs (AMD EPYC).", "r²SCAN+rVV10 single point on a slab in our DFT code, with a search for lower electronic states, 2 runs (96 to 100 atoms): 173 to 187 s each on 16 vCPUs (AMD EPYC).", "optB88-vdW single point on a slab in our DFT code, with a search for lower electronic states, 2 runs (96 to 100 atoms): 42 to 954 s each on 16 vCPUs (AMD EPYC).", "RPBE single point on a slab in our DFT code, with a search for lower electronic states, 2 runs (96 to 100 atoms): 36 to 1,239 s each on 16 vCPUs (AMD EPYC).", "searches for saddles and their ends with a learned potential, and not DFT (100 atoms): 45 s on one shared H100.", "rev-vdW-DF2 force constants of an adsorbate by finite differences in our DFT code (100 atoms): 699 s on 16 vCPUs (AMD EPYC)."]}